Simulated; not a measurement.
{"formula": "Cs2CeGdS4", "space_group": "P-3m1", "property": "altermagnetism and spin splitting", "method": {"name": "r²SCAN+rVV10", "program": "dft", "known_error": "Its classing of a given order agreed with a second analysis for all 137 antiferromagnets in our tests, so it is as sure as the calculated order and structure."}, "notes": ["These values belong to the calculated collinear order, which may well not be the real one, and another order would have others.", "The remaining notes are on the crystal's structure and ground state.", "r²SCAN leaves the 4f electron of trivalent Ce at the Fermi level, which can make an insulator a metal. A partly filled 4f shell has several states in r²SCAN, and a calculation can end in one that is up to 0.1 eV per atom above the lowest.", "Beside the open 4f shell of trivalent Ce, Eu or Yb, the gap in r²SCAN+rVV10 usually opens at the 4f levels, and was 4 to 8 times too narrow in our tests on five oxides.", "r²SCAN+rVV10 can choose the wrong magnetic order, or give one to a crystal that really has none."], "caution": "The crystal's structure or ground state is in some doubt; see the notes after the results.", "values": {"is_altermagnet": false, "largest_spin_moment_within_a_sphere_μB": 6.97}, "structure": {"cell": {"a": 4.177, "c": 16.039}, "sites": [["Cs", "2d", "1/3", "2/3", 0.2529], ["Ce", "1a", 0, 0, 0], ["Gd", "1b", 0, 0, 0.5], ["S", "2d", "1/3", "2/3", 0.5905], ["S", "2d", "1/3", "2/3", 0.9038]], "relaxed_in": "r²SCAN+rVV10", "starting_structure": "a calculated one from the Open Quantum Materials Database"}, "ground_state": {"method": "r²SCAN+rVV10", "program": "dft", "energy_above_hull_meV_per_atom": 5, "magnetic_order": "antiferromagnetic", "kind_of_order_is_decided_in_this_method": false}, "notes_on_the_results": {"notes": ["In the calculated order, spins are opposed in 2/3 of the Ce–Ce pairs at 4.18 Å and in 2/3 of the Gd–Gd pairs at 4.18 Å. The real crystal's pattern can be another.", "It isn't an altermagnet, since a translation takes one spin's atoms to the other's, which makes the two spins' bands the same at every k-point. None of the orders that were searched is one.", "The remaining notes are on the crystal's structure and ground state.", "The magnetic order is undecided, since the lowest states are too close to rank with confidence.", "The gap depends on the order: in r²SCAN+rVV10 and on the same k-points, another state, with a net moment of 8.0 μB per formula unit, has a gap that is 0.14 eV narrower."]}}